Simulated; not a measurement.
{"formula": "C14H16CuN2O6", "space_group": "P2_1/c", "property": "orbital make-up of the electronic states", "method": {"name": "r²SCAN+rVV10, with Löwdin's projections of the states", "program": "our DFT code", "known_error": "In our tests on 61 crystals, our DFT code and VASP agreed within 0.05 eV on a centre and 1 point on a share nine times in ten, but another choice of orbitals often changes a share by 10 to 60% of itself, and typically moves a centre by 0.1 eV, or by 0.3 for an early metal's d and 0.7 for a metal's p."}, "notes": ["Our DFT code projects the states on free atoms' orbitals, made orthogonal by Löwdin's method, and our own script averages over energy, so counts and shares are approximate.", "A shell's centre is the mean energy of the middle 80% of its filled states, over all its element's atoms, and its marks are the means around their 10% and 90% points. Its count includes its share of the bonds, so a formally empty shell has one too.", "Energies are from the valence-band top, and states are counted down to −12 eV. A shell may have gaps between its marks, so its centre is a mean and needn't be a level. Weight in a distant band can pull a mark far out, and the centre too.", "The shares of the highest filled and the lowest empty state are means over any states that are degenerate with them. Those within 0.3 eV can differ, since a flatter band nearby can outweigh that state.", "The rest of the states lies in shells that aren't named, such as most elements' outer s, or in no orbital, as between the atoms. Most metals' empty p shells aren't projected on, so their neighbours' counts and shares take in part of that weight.", "The remaining notes are on the crystal's structure and ground state.", "r²SCAN binds monovalent Cu in oxides too weakly against divalent Cu and the metal, by about 0.1 eV for each Cu atom in our test against measurement. So it makes Cu₂O unstable against CuO and Cu, though the real one is stable.", "Without a U, the gap in r²SCAN+rVV10 of a compound with moments on an open d shell can be several times too narrow.", "r²SCAN+rVV10 can choose the wrong magnetic order, or give one to a crystal that really has none."], "caution": "Some of these results are doubtful; see the notes after them.", "structure": {"cell": {"a": 9, "b": 8.404, "c": 11.555, "beta": 126.73}, "sites": [["N", "4e", 0.2471, 0.0674, 0.0545], ["H", "4e", 0.0258, 0.1454, 0.2073], ["H", "4e", 0.1046, 0.5134, 0.8021], ["H", "4e", 0.1287, 0.1755, 0.8581], ["H", "4e", 0.158, 0.0288, 0.6367], ["H", "4e", 0.2901, 0.0431, 0.5697], ["H", "4e", 0.279, 0.7057, 0.3404], ["H", "4e", 0.3847, 0.5335, 0.7561], ["H", "4e", 0.4281, 0.2287, 0.4173], ["Cu", "2a", 0, 0, 0], ["C", "4e", 0.1463, 0.6787, 0.0266], ["C", "4e", 0.2535, 0.5356, 0.1242], ["C", "4e", 0.2584, 0.1508, 0.9616], ["C", "4e", 0.403, 0.0333, 0.1853], ["C", "4e", 0.4119, 0.6668, 0.3693], ["C", "4e", 0.4226, 0.5803, 0.2713], ["C", "4e", 0.4267, 0.2031, -0.0038], ["O", "4e", 0.1068, 0.6812, 0.9024], ["O", "4e", 0.1162, 0.0597, 0.2422], ["O", "4e", 0.1023, 0.7165, 0.5795]], "relaxed_in": "r²SCAN+rVV10", "starting_structure": "a measured one from the Crystallography Open Database"}, "values": {"filled_shells": {"N 2p": {"electrons_per_atom": 3.5, "centre_eV": -5.27, "lower_mark_eV": -10.0, "upper_mark_eV": -2.2}, "H 1s": {"electrons_per_atom": 0.6, "centre_eV": -6.48, "lower_mark_eV": -10.0, "upper_mark_eV": -3.7}, "Cu 3d": {"electrons_per_atom": 9.3, "centre_eV": -1.97, "lower_mark_eV": -4.3, "upper_mark_eV": -0.3}, "C 2p": {"electrons_per_atom": 2.7, "centre_eV": -5.64, "lower_mark_eV": -10.0, "upper_mark_eV": -2.0}, "O 2p": {"electrons_per_atom": 4.8, "centre_eV": -4.1, "lower_mark_eV": -8.2, "upper_mark_eV": -1.5}}, "shares_within_0.3_eV_of_the_valence_band_top_percent": {"Cu 3d": 49, "O 2p": 27, "N 2p": 10, "C 2p": 6, "H 1s": 2, "the rest": 6}, "shares_within_0.3_eV_of_the_conduction_band_bottom_percent": {"Cu 3d": 61, "O 2p": 14, "N 2p": 12, "C 2p": 4, "H 1s": 2, "the rest": 8}, "shares_of_the_highest_filled_state_percent": {"Cu 3d": 65, "O 2p": 25, "N 2p": 3, "C 2p": 2, "H 1s": 1, "the rest": 4}, "shares_of_the_lowest_empty_state_percent": {"Cu 3d": 60, "O 2p": 13, "N 2p": 12, "C 2p": 5, "H 1s": 2, "the rest": 8}}, "ground_state": {"method": "r²SCAN+rVV10", "program": "our DFT code", "energy_above_hull_meV_per_atom": 173, "magnetic_order": "antiferromagnetic", "kind_of_order_is_decided_in_this_method": false}, "notes_on_the_results": {"notes": ["What a shell has below the lowest energy that is counted, as in the 2s bands of N, O and F, is left out, so its count can be short. That limit may run through a band here, so the marks and centres of N 2p and C 2p may depend on it.", "The remaining notes are on the crystal's structure and ground state.", "The magnetic order is undecided, since the lowest states are too close to rank with confidence. The spins lie 7.1 Å or more apart and hardly couple, so they would be paramagnetic at all but the lowest temperatures."]}, "run_times": {"this_property": ["Our DFT code, r²SCAN+rVV10 single point with density of states (78 atoms, 3×3×3 k-mesh, 294-point k-mesh for the density of states, spin-polarised): 7.7 min on 16 vCPUs (AMD EPYC)."]}}